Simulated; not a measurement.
{"formula": "Y2O3", "space_group": "Ia-3", "property": "the band gap in LAK, TASK, mTASK or HLE17, semilocal stand-ins for a hybrid", "method": {"name": "a meta-GGA made for gaps, starting from the crystal as relaxed in r²SCAN", "program": "VASP 6.6.1", "settings": {"functional": "mTASK"}, "run_in": "mTASK", "in_general": "Each meta-GGA is self-consistent on the ground state's structure and magnetic order, without spin–orbit coupling. Against measured gaps, our mean signed errors for s–p semiconductors and for insulators over 4.5 eV were: TASK +0.1 and −0.5 eV, mTASK +0.4 and +0.5, LAK −0.2 and −2.4, HLE17 −0.3 and −1.7, and r²SCAN −0.6 and −2.5. All were low for oxides with empty d shells, and TASK averaged −0.7 in oxides and fluorides. VASP gives the levels, and our own scripts find the band edges. Any check in GPAW calls Libxc through a wrapper of our own for LAK and HLE17, and makes some of its PAW files afresh."}, "structure": {"cell": {"a": 10.61}, "sites": [["Y", "8a", 0, 0, 0], ["Y", "24d", 0.2825, 0, 0.25], ["O", "48e", 0.0983, 0.1408, 0.6299]], "relaxed_in": "r²SCAN", "starting_structure": "a measured one from the Crystallography Open Database"}, "values": {"band_gap_in_mTASK_in_eV": 6.72, "excess_of_the_least_direct_gap_over_the_band_gap_in_mTASK_in_eV": 0.04}, "notes_on_the_results": {"notes": ["Band gap in mTASK, by VASP, on the structure that r²SCAN gave: 6.72 eV, indirect, from a point near k = (0.55, 0, 0) to Γ. The least direct gap is 6.75 eV, at Γ. Here k is in the reciprocal axes of the conventional cell.", "Band gap in r²SCAN itself, by our DFT code in the ground state: 4.67 eV, indirect, from a point near k = (0.53, 0, 0) to Γ."]}, "run_times": {"this_calculation": ["VASP, mTASK ground state and band-edge search (40 atoms, 3×3×3 k-mesh): 36 min on 16 vCPUs (AMD EPYC)."]}}